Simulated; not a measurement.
{"material": "amorphous Sb₂₇As₂₂Sn₁₅Te₃₆", "nominal_atomic_percent": {"As": 22.0, "Sb": 27.0, "Sn": 15.0, "Te": 36.0}, "how_its_cells_were_made": "A learned potential (a NEP) cooled 6 melts of about 100 atoms (starting temperature 1200 K) at 0.7 to 2.1 K/ps, under 0.3 GPa, and another, PET-MAD, annealed them. VASP, in r²SCAN+rVV10 without spin, then relaxed each glass's atoms and volume at 0 K. The melts were cooled under a load, which was chosen to bring six trial glasses near their measured densities. So fast a quench leaves more disorder than a real glass has, and the composition may really crystallise or unmix.", "cell": "Number 1 of 6. One cell's values scatter about the glass's.", "atoms_in_the_cell": {"As": 22, "Sb": 26, "Sn": 15, "Te": 35}, "structure": {"method": "A learned potential's quench, last relaxed in r²SCAN+rVV10 by our DFT code.", "cubic_cell_side_angstrom": 14.585, "positions_angstrom": {"As": [[7.23, 5.92, 14.52], [13.95, 4.73, 11.02], [13.75, 6.96, 7.95], [9.15, 11.02, 12.34], [12.04, 3.97, 2.21], [5.11, 5.82, 3.6], [0.8, 4.45, 0.12], [6.82, 8.29, 11.62], [13.05, 5.17, 0.2], [3.6, 1.4, 9.82], [12.93, 13.43, 8.79], [9.72, 2.56, 13.69], [1.01, 8.45, 2.52], [4.44, 8.23, 10.83], [3.2, 2.86, 2.04], [4.61, 2.53, 4.09], [9.09, 13.49, 12.46], [12.69, 3.63, 12.81], [5.44, 8.11, 2.95], [2.01, 8.85, 6.97], [7.06, 10.68, 11.06], [0.1, 7.76, 5.79]], "Sb": [[1.81, 5.11, 2.54], [1.04, 1.01, 3.37], [13.29, 10.12, 5.53], [6.0, 14.06, 6.86], [6.41, 8.76, 14.25], [1.42, 6.19, 12.69], [2.84, 13.63, 1.49], [4.07, 13.8, 11.39], [12.19, 9.13, 8.32], [0.44, 12.73, 14.54], [10.29, 4.84, 6.2], [0.32, 2.31, 10.29], [0.88, 11.36, 7.12], [4.37, 11.23, 1.68], [10.26, 4.39, 11.83], [4.8, 5.71, 9.93], [3.24, 14.34, 7.72], [1.15, 7.9, 9.5], [9.39, 4.61, 0.83], [14.43, 10.79, 2.97], [7.53, 4.89, 4.49], [7.17, 8.88, 4.9], [7.99, 13.45, 0.41], [11.67, 6.12, 3.94], [6.3, 2.01, 9.78], [2.19, 9.65, 0.47]], "Sn": [[12.46, 7.95, 0.86], [11.86, 0.21, 6.73], [4.99, 9.26, 8.23], [6.93, 4.57, 12.18], [8.69, 7.25, 9.08], [5.28, 4.58, 1.23], [11.88, 10.82, 11.73], [8.54, 0.63, 4.36], [3.17, 9.05, 4.35], [8.69, 10.61, 0.45], [1.37, 1.78, 13.32], [10.8, 11.9, 3.81], [3.12, 5.84, 5.95], [12.42, 0.75, 10.62], [12.19, 4.5, 8.61]], "Te": [[14.14, 8.37, 13.1], [2.24, 11.85, 4.16], [7.19, 1.98, 13.36], [14.47, 10.6, 9.76], [10.19, 14.28, 2.05], [3.98, 4.15, 12.28], [9.49, 13.18, 6.25], [6.73, 2.24, 6.96], [4.98, 14.52, 3.9], [7.44, 2.91, 2.37], [11.7, 13.85, 12.94], [11.51, 10.77, 0.69], [10.12, 7.86, 6.59], [1.1, 13.58, 11.93], [14.27, 3.62, 3.84], [2.69, 2.75, 5.86], [10.22, 2.24, 9.67], [4.02, 0.75, 14.07], [7.82, 10.06, 8.6], [14.1, 0.76, 0.87], [7.91, 11.14, 3.32], [3.66, 7.32, 14.37], [10.18, 6.95, 13.73], [8.98, 6.91, 3.04], [2.26, 5.23, 8.79], [7.01, 13.9, 9.75], [10.97, 2.24, 4.95], [13.56, 13.77, 4.68], [5.26, 11.38, 13.56], [5.25, 10.84, 5.8], [3.45, 11.83, 9.18], [10.79, 12.06, 9.28], [14.11, 2.57, 7.57], [5.82, 6.6, 7.0], [11.07, 8.01, 10.67]]}}, "density": {"method": "The volume that VASP's r²SCAN+rVV10 gave after the learned potential's quench.", "known_error": "It was about 4% under the measured density in 32 chalcogenide glasses and films.", "g_per_cm3": 5.92}, "thermal_conductivity": {"method": "Calculated by the harmonic theory of Allen and Feldman, in r²SCAN+rVV10 without spin, by our plane-wave PAW DFT code. That relaxed the cell's atoms again at its volume, to 0.003 eV/Å, and found its force constants by perturbation theory, at 300 eV and Γ. They were interpolated to 4×4×4 wavevectors. The long-ranged forces of the Born charges are left out in this cell, where the filled and empty levels at that k-point, which may be a defect's, lie within 0.5 eV, and the levels there are smeared by 0.05 eV. A mode's diffusivity sums its couplings to the others by the heat flux, and we gave that sum's delta function a Gaussian's standard deviation of 0.32 meV, which is four spacings of the lower half of the modes. The modes have Bose–Einstein statistics, and the structure is frozen at every temperature. Anharmonicity, the long free paths of sound waves, any electrons' heat and a film's interfaces are left out.", "known_error": "It usually reads low, and it failed its check on changes. For about 35 chalcogenide glasses and films at room temperature, it gave a median of about 0.75 of the measured value, and 0.6 to 1.15 for eight in ten. Most bulk selenides read about 0.7, as did Ge₂Sb₂Te₅, the best-measured film, while one laboratory's films and two Te-rich glasses mostly read high. It followed the changes among bulk Ge–Ga–Se glasses, but among like tellurides it did worse than assuming none. Other temperatures are unchecked, and many such glasses soften or crystallise below 600 K.", "at_300_k_w_per_m_k": 0.166, "along_x_y_and_z_at_300_k_w_per_m_k": [0.172, 0.146, 0.181], "by_temperature_w_per_m_k": {"100 K": 0.155, "150 K": 0.162, "200 K": 0.164, "250 K": 0.166, "300 K": 0.166, "400 K": 0.167, "500 K": 0.167, "600 K": 0.167}}, "notes_on_the_results": {"remarks": ["3 of the 6 melts showed Bragg peaks at first, and ended amorphous only when cooled again, faster."]}, "run_times": ["r²SCAN+rVV10 relaxation, perturbation theory and Allen–Feldman sums in our DFT code (98 atoms): 838 s on 16 vCPUs (AMD EPYC)."]}